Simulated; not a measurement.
{"formula": "AgGaSnS4", "space_group": "I-4", "property": "lattice thermal conductivity", "of": {"temperature_K": 600}, "method": {"name": "the phonons' Boltzmann equation with three-phonon, four-phonon and isotope scattering, and wave-like tunnelling between branches, on forces from r²SCAN+rVV10", "program": "The DFT code, phono3py 4.13 and FourPhonon 1.3, with our own scripts for the force constants", "known_error": "In our test of r²SCAN near 300 K on 44 crystals that are bonded in three dimensions, it lay typically 13% above single crystals' measured values and 50% above polycrystals', and one in ten was off by a factor of 2."}, "notes": ["The crystal is taken as perfectly ordered, and any mixing of its elements on one kind of site, as in a solid solution, would usually lower the conductivity, and greatly if their masses differ widely.", "The conductivity is a mean over directions, for the perfect lattice as it is at 0 K, whether or not that survives to this temperature.", "The force constants were fitted to the forces in 206 randomly displaced supercells, with Born charges found by perturbation theory with r²SCAN.", "The strongest bonds set the cubic forces' share, which says little of a loosely held atom.", "The carriers' medians are weighted by the heat that each mode carries, and that of the free path needn't be the product of the other two. These medians follow whichever modes still carry the heat, so more scattering can raise them.", "Branches are counted from the lowest at each wavevector.", "The phonons' mesh has 1,694 wavevectors, and a listed mode's share of the heat is that of all its equivalent wavevectors together. The modes nearest Γ also stand for the longer waves that the mesh misses, so their shares, and those of the lowest frequencies, depend on the mesh. The four-phonon rates are sampled at random, so the lifetime and share of a mode that is scattered mostly that way can be far off.", "Tunnelling between branches is in the conductivity, and is left out of the shares of the heat and of the medians.", "Wavevectors q are in the reciprocal axes of the conventional cell.", "The values leave out spin–orbit coupling.", "The remaining notes are on the crystal's structure and ground state.", "r²SCAN+rVV10 puts Cu's and Ag's filled d levels too high, so such a compound's gap is typically 0.6 to 1.1 eV too narrow, and can close."], "structure": {"cell": {"a": 5.702, "c": 10.171}, "sites": [["Ag", "2a", 0, 0, 0], ["Ga", "2c", 0, 0.5, 0.25], ["Sn", "2b", 0, 0, 0.5], ["S", "8g", 0.2381, 0.2434, 0.3591]], "relaxed_in": "r²SCAN+rVV10", "starting_structure": "a calculated one, made by putting other elements into a structure from the Materials Project or the Crystallography Open Database and relaxing it with the learned potential PET-OMat"}, "values": {"conductivity_W_per_m_K": 1.2, "conductivity_by_axis_W_per_m_K": {"a": 1.2, "b": 1.2, "c": 1.2}, "isotopically_pure_conductivity_W_per_m_K": 1.2, "conductivity_in_100_nm_grains_W_per_m_K": 0.87, "conductivity_by_axis_within_one_100_nm_grain_W_per_m_K": {"a": 0.84, "b": 0.84, "c": 0.91}, "frequency_below_which_heat_is_carried_in_100_nm_grains_cm-1": {"50%": 35, "90%": 84}, "percent_of_heat_by_the_lowest_three_branches_in_100_nm_grains": 74, "lattice_thermal_diffusivity_mm2_per_s": 0.68, "isochoric_heat_capacity_MJ_per_m3_K": 1.71, "heat_carriers": {"median_free_path_nm": 24, "median_speed_km_per_s": 1.8, "median_lifetime_ps": 12, "percent_of_heat_capacity_that_carries_half_the_heat": 0.57}, "frequency_below_which_heat_is_carried_cm-1": {"50%": 28, "90%": 79}, "percent_of_heat_by_frequency_cm-1": {"0 to 10": 5, "10 to 20": 27, "20 to 30": 20, "30 to 40": 17, "40 to 50": 10, "50 to 60": 2, "60 to 70": 3, "70 to 80": 5, "80 to 90": 4, "90 to 100": 1, "over 100": 5}, "percent_of_heat_by_branch": {"1": 35, "2": 23, "3": 22, "4": 2, "5": 3, "6": 8, "7 to 21": 5}, "modes_that_carry_the_most_heat": [{"branch": 1, "at": "q = (1/11, 0, 0)", "equivalent_wavevectors": 4, "frequency_cm-1": 10, "speed_km_per_s": 2.0, "lifetime_ps": 110, "percent_of_heat": 5.0}, {"branch": 3, "at": "q = (1/11, 0, 0)", "equivalent_wavevectors": 4, "frequency_cm-1": 18, "speed_km_per_s": 3.4, "lifetime_ps": 37, "percent_of_heat": 4.6}, {"branch": 1, "at": "q = (1/11, 0, 1/7)", "equivalent_wavevectors": 8, "frequency_cm-1": 10, "speed_km_per_s": 1.5, "lifetime_ps": 87, "percent_of_heat": 3.3}, {"branch": 3, "at": "q = (0, 0, 1/7)", "equivalent_wavevectors": 2, "frequency_cm-1": 17, "speed_km_per_s": 3.5, "lifetime_ps": 55, "percent_of_heat": 3.2}, {"branch": 1, "at": "q = (1/11, 1/11, 1/7)", "equivalent_wavevectors": 8, "frequency_cm-1": 14, "speed_km_per_s": 1.9, "lifetime_ps": 52, "percent_of_heat": 3.0}, {"branch": 3, "at": "q = (1/11, 0, 1/7)", "equivalent_wavevectors": 8, "frequency_cm-1": 28, "speed_km_per_s": 3.6, "lifetime_ps": 12, "percent_of_heat": 2.7}, {"branch": 2, "at": "q = (1/11, 0, 1/7)", "equivalent_wavevectors": 8, "frequency_cm-1": 17, "speed_km_per_s": 2.3, "lifetime_ps": 28, "percent_of_heat": 2.6}, {"branch": 2, "at": "q = (1/11, 0, 0)", "equivalent_wavevectors": 4, "frequency_cm-1": 13, "speed_km_per_s": 2.3, "lifetime_ps": 41, "percent_of_heat": 2.3}], "heat_capacity_weighted_anharmonic_linewidth_percent_of_frequency": 4.0, "that_linewidth_without_four_phonon_scattering_percent": 2.0, "cubic_forces_at_classical_thermal_displacements_percent_of_harmonic": 27, "four_phonon_percent_of_heat_carrying_phonons_scattering": 33, "tunnelling_percent_of_conductivity": 10}, "ground_state": {"method": "r²SCAN+rVV10", "program": "dft", "energy_above_hull_meV_per_atom": 37, "magnetic_order": "none"}, "notes_on_the_results": {"notes": ["The conductivity would be 60% higher without four-phonon scattering, and unchanged in the relaxation-time approximation.", "Our own correction for the longest sound waves, which phono3py's mesh samples poorly, gives 12% of the conductivity.", "The grains' walls are taken to scatter every phonon. The conductivity in grains includes 0.12 W/(m K) of tunnelling, which was calculated again with the walls' scattering added to the modes' widths. The values by axis within one grain include tunnelling.", "Tunnelling isn't calculated again for the mean values without four-phonon scattering and with one isotope of each element, but is held at 0.12 W/(m K).", "By the fitted force constants, the lowest optical mode at Γ is 56 cm⁻¹, moving the atoms mostly perpendicular to c, with 57% of its kinetic energy on Ag, 26% on S and 12% on Ga; and the lowest mode of the waves that double the cell, at q = (1/2, 0, 1/2), is 36 cm⁻¹, with 39% of its kinetic energy on Ag, 23% on S, 22% on Sn and 15% on Ga. Under 40 cm⁻¹ the fit can be off by tens of cm⁻¹, and can hide a weak instability. A mode can be low because its atoms are heavy, so these shares needn't show which atom is held most loosely.", "A separate calculation of its harmonic spectrum, by frozen waves, found no imaginary mode at its own wavevectors."]}, "run_times": {"this_property": ["Drawing of randomly displaced supercells: 2 s on 4 vCPUs (AMD EPYC).", "r²SCAN+rVV10 single point, 167 runs: from 7 s (21 atoms, 12 k-points) to 1.9 min (35 atoms, 12 k-points) on 4 vCPUs, summing to 58 min.", "r²SCAN+rVV10 single point, 42 runs: from 5 s (28 atoms, 12 k-points) to 14 s (35 atoms, 12 k-points) on 16 vCPUs, summing to 6.0 min.", "r²SCAN+rVV10 single point (35 atoms, 12 k-points): 3 s on one H100 GPU.", "r²SCAN DFPT permittivity and Born charges with their ground state (7 atoms, 5×5×5 k-mesh, further k-points of its own for the field's response): 26 s on 4 vCPUs (AMD EPYC 9R45).", "phono3py and FourPhonon, phonon Boltzmann transport with three-phonon scattering and randomly sampled four-phonon processes, after a fit of force constants to given forces (7 atoms, 1,694 three-phonon q-points): 5.5 min on 16 vCPUs (AMD EPYC).", "Together these used 7.0 vCPU-hours and 3 s of an H100."]}}